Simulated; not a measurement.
{"formula": "DyAgPb", "space_group": "P6_3mc", "property": "surface energy and work function", "of": {"face": "(1 0 -1 2)", "terminations": ["Ag, with Pb at 0.56 Å beneath it as cut", "Pb, with Dy2Ag at 0.61 Å beneath it as cut"]}, "method": {"name": "r²SCAN on a slab", "program": "our DFT code", "known_error": "In our r²SCAN tests, work functions were 0.2 eV too low on average and up to 0.7 (37 faces of 16 crystals), and five elements' mean surface energies within 21% of measurement; compounds' are untested."}, "notes": ["The surface stress is rough: in our test on one face of a metal, it went from 0.8 to 1.9 N/m with the mesh and the thickness.", "The cut breaks 11.3 Dy–Ag (3.07 to 3.65 Å), 11.3 Dy–Pb (3.21 to 3.46 Å), 7.5 Ag–Pb (2.85 to 3.00 Å) and 3.8 Dy–Dy (3.75 Å) bonds per nm², for the two new faces together.", "The slab's two sides differ, so its energy and stress are their means, and any pair of numbers is in the order of the terminations.", "The slab is bare and stoichiometric. A learned potential (PET-OMat) chose its cut and starting positions, from which r²SCAN relaxed it, with its middle held. A reconstruction may have been missed, and no other thickness was tried.", "The values leave out spin–orbit coupling.", "The remaining notes are on the crystal's structure and ground state.", "Dy is calculated as trivalent, with its 4f electrons held in the core, so their moment and levels are left out. Its PAW file is pslibrary's, regenerated with an added f projector that was set by agreement with VASP.", "The ground state's values with spin–orbit coupling are our DFT code's without it, plus the changes that VASP finds in r²SCAN, since our DFT code can't add it with our PAW files that hold 4f electrons in the core."], "caution": "Some of these results are doubtful; see the notes after them.", "values": {"mean_surface_energy_J_per_m2": 1.02, "work_function_eV": [3.84, 3.98], "mean_tensile_surface_stress_averaged_over_directions_N_per_m": 1.0, "outer_atoms_move_out_from_slab_middle_A": [{"Ag": -0.64}, {"Pb": 0.08}]}, "structure": {"cell": {"a": 4.764, "c": 7.505}, "sites": [["Dy", "2a", 0, 0, 0], ["Ag", "2b", "1/3", "2/3", 0.1803], ["Pb", "2b", "1/3", "2/3", 0.7806]], "relaxed_in": "r²SCAN", "starting_structure": "a calculated one from the Materials Project", "slab": {"atoms": 30, "thickness_A": 13.9, "surface_cell": {"a": 4.76, "b": 11.15, "gamma": 90.0}}}, "ground_state": {"method": "r²SCAN", "program": "our DFT code", "energy_above_hull_meV_per_atom": 0, "magnetic_order_without_4f_moments": "none"}, "notes_on_the_results": {"notes": ["Relaxing moves Ag atoms by up to 1.1 Å, so the values are of a face that has rearranged, and may no longer end as it was cut.", "Another cut of this face gives 1.04 J/m², as the mean of its two sides.", "The remaining notes are on the crystal's structure and ground state.", "Learned potentials relaxed some other structures of this formula and put them higher, and DFT didn't calculate them, so one may still be lower."]}, "run_times": {"this_property": ["The learned potential PET-OMat, first guess at the structure, which DFT may not use (6 atoms): 7 s on 4 vCPUs (AMD EPYC).", "The learned potential PET-OMat, screening and relaxations of candidate slabs, 3 runs (at most 112 atoms): from 22 s (1 face) to 2.3 min (12 faces) on 16 vCPUs (AMD EPYC), summing to 3.1 min.", "Our DFT code, r²SCAN relaxation in a fixed cell, 6 runs (cell with vacuum): from 24 s (12 atoms, 64 k-points, 6 steps) to 8.1 min (60 atoms, 16 k-points, 6 steps) on 16 vCPUs, summing to 12 min.", "Our DFT code, r²SCAN single point, 7 runs: from 62 s (12 atoms, 756 k-points) to 6.9 min (60 atoms, 30 k-points, cell with vacuum) on 16 vCPUs (Intel Xeon), summing to 19 min.", "Our DFT code, r²SCAN single point, 4 runs: from 41 s (6 atoms, 1,296 k-points) to 3.1 min (6 atoms, 1,536 k-points) on 4 vCPUs (Intel Xeon), summing to 9.3 min.", "Together these used 9.8 vCPU-hours.", "These runs were for 6 cuts of its faces together."]}}